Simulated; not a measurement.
{"formula": "Ca2ZnSbP", "space_group": "P2_1/m", "property": "effective masses", "method": {"name": "r²SCAN+rVV10 without spin–orbit coupling or phonons, as the bare bands' conductivity masses, averaged over each edge's carriers at 300 K", "program": "The DFT code and BoltzTraP2 26.3.1", "known_error": "In our tests against HSE06 with spin–orbit coupling, r²SCAN's mean masses were 8% off for the electrons of 12 semiconductors and 13% off for the holes of nine, which were mostly too light."}, "notes": ["A carrier's mass is the harmonic mean over directions.", "The distance to the next band is the least at one k-point, among the states within 0.1 eV of the edge.", "Spin–orbit coupling on its heavy atoms can change the masses markedly.", "Coordinates of k are in the reciprocal axes of the conventional cell.", "The remaining notes are on the crystal's structure and ground state.", "Without spin–orbit coupling, a narrow gap in r²SCAN+rVV10 of a compound of Sb, Te, Hg or Tl can be too wide as well as too narrow."], "structure": {"cell": {"a": 7.346, "b": 4.26, "c": 8.745, "beta": 106.33}, "sites": [["Ca", "2e", 0.1788, 0.25, 0.3925], ["Ca", "2e", 0.2184, 0.25, 0.9718], ["Zn", "2e", 0.5114, 0.25, 0.734], ["Sb", "2e", 0.7028, 0.25, 0.3032], ["P", "2e", 0.8297, 0.25, 0.8224]], "relaxed_in": "r²SCAN+rVV10", "starting_structure": "a calculated one from the Alexandria database"}, "values": {"electron_mass_mₑ": 0.67, "electron_masses_by_direction_mₑ": {"along b": 0.47, "at 8° from the normal to the bc plane": 0.69, "at 8° from c": 1.2}, "electron_density_of_states_mass_mₑ": 2.0, "effective_density_of_conduction_states_at_300_K_per_cm3": 7.3e+19, "conduction_bottom_at": "near k = (0.29, 0.5, −0.13)", "distance_to_the_next_conduction_band_eV": 0.0, "hole_mass_mₑ": 0.23, "hole_masses_by_direction_mₑ": {"along b": 0.096, "at 8° from the normal to the bc plane": 0.7, "at 8° from c": 0.75}, "hole_density_of_states_mass_mₑ": 0.35, "effective_density_of_valence_states_at_300_K_per_cm3": 5.2e+18, "valence_top_at": "Γ", "distance_to_the_next_valence_band_eV": 0.63}, "ground_state": {"method": "r²SCAN+rVV10", "program": "dft", "energy_above_hull_meV_per_atom": 44, "magnetic_order": "none"}, "notes_on_the_results": {"notes": ["Two bands meet at the conduction bottom."]}, "run_times": {"this_property": ["r²SCAN+rVV10 single point with band energies, 6 runs (10 atoms, 96 k-points): from 12 s (bands at 63 k-points) to 16 s (bands at 297 k-points) on 16 vCPUs (AMD EPYC), summing to 80 s.", "r²SCAN+rVV10 single point with band energies (10 atoms, 96 k-points, bands at 1 k-point): 11 s on 4 vCPUs (AMD EPYC).", "BoltzTraP2, band interpolation and Boltzmann transport (10 atoms, 3 bands, 686 irreducible k-points): 19 s on 4 vCPUs (Intel Xeon).", "Together these used 23 vCPU-minutes."]}}